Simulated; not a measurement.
{"series": "Core levels of the products of the adsorption of ethyl compounds, EtX, on hydroxylated bixbyite Y₂O₃(111), with 3.1 bridging OH per nm²", "what_changes": "the head group X", "about": "These values are gathered from the members' own records, and the series may have further members that aren't given here. A pair of members is compared in the methods that have both. The methods disagree on it if two put it in opposite orders, each by more than any stated margin, and it's otherwise too close to tell if one is within that margin. Signs are counted likewise. A percentage is null where the mean size is within the margin. Agreement between methods doesn't show that they're right.", "quantities": [{"quantity": "shift of the named atom's line from the free molecule's, in eV", "methods_and_checks": ["Plane-wave PAW DFT in VASP 6.6.1, as the difference of total energies with and without a core hole, corrected on a surface for the hole's periodic images. Each functional takes the same structure, which r²SCAN+rVV10 in our DFT code relaxed, mostly from a learned potential's proposal. Each element's binding energies are tied to one measured line, so the functionals' agreement on their size shows little, and it's their changes between members that test them. The runs have a frozen core, and on our test molecules r²SCAN's 2p shifts of Al, Si, P and S were on average 6 to 7% larger than all-electron PySCF's, by up to 0.6 eV, and some metals' were off by as large a share or more. A small shift whose initial- and final-state parts nearly cancel can be off by a larger one. A member with unlike atoms of an element gives the sort that its note names. Unless the quantity names an element, that atom can be of another element from one member to the next, as the one that binds comes first. Outside metals each face has its own zero, its vacuum level, so a change of binding energy between faces includes that of their potentials, and spectra wouldn't show it as it stands. Members can differ in their site and coverage, and their own records have the known errors."], "members": [{"member": "EtOH", "note": "1s of O in C2H5O, bonded to C, and to Y of the surface; counted from free EtOH's O bonded to H and C; its sort is unchecked against measurements", "r²SCAN": -4.66, "HSE06": -4.74, "PBEsol": -4.54}, {"member": "EtSH", "note": "2p3/2 of S in C2H5S, bonded to C, and to 2 Y of the surface; counted from free EtSH's S bonded to H and C; its sort is unchecked against measurements", "r²SCAN": -3.87, "HSE06": -3.89, "PBEsol": -3.78}], "agreement": {"margin": 0.1, "all methods": {"on_each_member's_sign": {"agree": 2, "disagree": 0}, "on_each_pair's_order": {"agree": 1, "disagree": 0}}, "HSE06 against r²SCAN": {"on_each_member's_sign": {"agree": 2, "disagree": 0}, "on_each_pair's_order": {"agree": 1, "disagree": 0}, "mean_difference": -0.05, "mean_absolute_difference_as_percent_of_the_mean_size": 1.2, "mean_absolute_difference_in_changes_between_members_as_percent_of_their_mean_size": 7.6}, "PBEsol against r²SCAN": {"on_each_member's_sign": {"agree": 2, "disagree": 0}, "on_each_pair's_order": {"agree": 1, "disagree": 0}, "mean_difference": 0.105, "mean_absolute_difference_as_percent_of_the_mean_size": 2.5, "mean_absolute_difference_in_changes_between_members_as_percent_of_their_mean_size": 3.8}}}, {"quantity": "C 1s binding energy from the clean face's vacuum level, in eV", "methods_and_checks": ["Plane-wave PAW DFT in VASP 6.6.1, as the difference of total energies with and without a core hole, corrected on a surface for the hole's periodic images. Each functional takes the same structure, which r²SCAN+rVV10 in our DFT code relaxed, mostly from a learned potential's proposal. Each element's binding energies are tied to one measured line, so the functionals' agreement on their size shows little, and it's their changes between members that test them. The runs have a frozen core, and on our test molecules r²SCAN's 2p shifts of Al, Si, P and S were on average 6 to 7% larger than all-electron PySCF's, by up to 0.6 eV, and some metals' were off by as large a share or more. A small shift whose initial- and final-state parts nearly cancel can be off by a larger one. A member with unlike atoms of an element gives the sort that its note names. Unless the quantity names an element, that atom can be of another element from one member to the next, as the one that binds comes first. Outside metals each face has its own zero, its vacuum level, so a change of binding energy between faces includes that of their potentials, and spectra wouldn't show it as it stands. Members can differ in their site and coverage, and their own records have the known errors."], "members": [{"member": "EtOH", "note": "1s of C in C2H5O, bonded to 2 H, O and C; its sort is unchecked against measurements", "r²SCAN": 290.21, "HSE06": 290.22, "PBEsol": 290.21}, {"member": "EtSH", "note": "1s of C in C2H5S, bonded to 2 H, C and S; its sort is unchecked against measurements", "r²SCAN": 289.3, "HSE06": 289.33, "PBEsol": 289.31}], "agreement": {"margin": 0.1, "all methods": {"on_each_member's_sign": {"agree": 2, "disagree": 0}, "on_each_pair's_order": {"agree": 1, "disagree": 0}}, "HSE06 against r²SCAN": {"on_each_member's_sign": {"agree": 2, "disagree": 0}, "on_each_pair's_order": {"agree": 1, "disagree": 0}, "mean_difference": 0.02, "mean_absolute_difference_as_percent_of_the_mean_size": 0.0, "mean_absolute_difference_in_changes_between_members_as_percent_of_their_mean_size": 2.2}, "PBEsol against r²SCAN": {"on_each_member's_sign": {"agree": 2, "disagree": 0}, "on_each_pair's_order": {"agree": 1, "disagree": 0}, "mean_difference": 0.005, "mean_absolute_difference_as_percent_of_the_mean_size": 0.0, "mean_absolute_difference_in_changes_between_members_as_percent_of_their_mean_size": 1.1}}}, {"quantity": "shift from the substrate's own line, of a surface atom that the species has changed, in eV", "methods_and_checks": ["Plane-wave PAW DFT in VASP 6.6.1, as the difference of total energies with and without a core hole, corrected on a surface for the hole's periodic images. Each functional takes the same structure, which r²SCAN+rVV10 in our DFT code relaxed, mostly from a learned potential's proposal. Each element's binding energies are tied to one measured line, so the functionals' agreement on their size shows little, and it's their changes between members that test them. The runs have a frozen core, and on our test molecules r²SCAN's 2p shifts of Al, Si, P and S were on average 6 to 7% larger than all-electron PySCF's, by up to 0.6 eV, and some metals' were off by as large a share or more. A small shift whose initial- and final-state parts nearly cancel can be off by a larger one. A member with unlike atoms of an element gives the sort that its note names. Unless the quantity names an element, that atom can be of another element from one member to the next, as the one that binds comes first. Outside metals each face has its own zero, its vacuum level, so a change of binding energy between faces includes that of their potentials, and spectra wouldn't show it as it stands. Members can differ in their site and coverage, and their own records have the known errors."], "members": [{"member": "EtOH", "note": "3d5/2 of surface Y bonded to 5 O, and to O of the species; its sort is unchecked against measurements", "r²SCAN": 0.17, "HSE06": 0.19, "PBEsol": 0.13}, {"member": "EtSH", "note": "3d5/2 of surface Y bonded to 5 O, and to S of the species; its sort is unchecked against measurements", "r²SCAN": 0.31, "HSE06": 0.32, "PBEsol": 0.27}], "agreement": {"margin": 0.1, "all methods": {"on_each_member's_sign": {"agree": 2, "disagree": 0}, "on_each_pair's_order": {"agree": 1, "disagree": 0}}, "HSE06 against r²SCAN": {"on_each_member's_sign": {"agree": 2, "disagree": 0}, "on_each_pair's_order": {"agree": 1, "disagree": 0}, "mean_difference": 0.015, "mean_absolute_difference_as_percent_of_the_mean_size": 6.2, "mean_absolute_difference_in_changes_between_members_as_percent_of_their_mean_size": 7.1}, "PBEsol against r²SCAN": {"on_each_member's_sign": {"agree": 2, "disagree": 0}, "on_each_pair's_order": {"agree": 1, "disagree": 0}, "mean_difference": -0.04, "mean_absolute_difference_as_percent_of_the_mean_size": 16.7, "mean_absolute_difference_in_changes_between_members_as_percent_of_their_mean_size": 0.0}}}]}